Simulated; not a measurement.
{"formula": "YMn2Ge2", "space_group": "I4/mmm", "property": "Bader charges", "method": {"name": "r²SCAN, with Bader's analysis of the density", "program": "our DFT code", "known_error": "In our tests on over 100 crystals, our DFT code's and VASP's mean charges of an element differed by 0.01 e in the median, and by about 0.3 e at most, in perchlorates, where our DFT code's match a calculation with all the electrons."}, "notes": ["A Bader charge is not an oxidation state: in a salt it's usually smaller, and in an alloy it also counts how the atoms share the space.", "Our own script averages the atoms' charges, and gives any maximum of the density on a bond between two like atoms of a non-metal or metalloid to those atoms.", "Electrons between the atoms, as in an electride, count as an atom's unless the density has a maximum there.", "The remaining notes are on the crystal's structure and ground state.", "r²SCAN can give a metal moments that are too large, or that the real one lacks, and can choose the wrong order.", "r²SCAN's large moments on Mn made several metals' volumes over 5% too large in our tests."], "caution": "The crystal's structure or ground state is in some doubt; see the notes after the results.", "structure": {"cell": {"a": 4.079, "c": 10.883}, "sites": [["Y", "2a", 0, 0, 0], ["Mn", "4d", 0, 0.5, 0.25], ["Ge", "4e", 0, 0, 0.3843]], "relaxed_in": "r²SCAN", "starting_structure": "a calculated one from the Materials Project"}, "values": {"mean_charges_e": {"Y": 1.71, "Mn": 0.39, "Ge": -1.24}, "mean_basin_volumes_Å3": {"Y": 16.2, "Mn": 14.2, "Ge": 23.0}}, "ground_state": {"method": "r²SCAN", "program": "our DFT code", "energy_above_hull_meV_per_atom": 0, "magnetic_order": "antiferromagnetic"}, "notes_on_the_results": {"notes": ["The remaining notes are on the crystal's structure and ground state.", "In its magnetic order, a distortion shifts atoms by up to 0.03 Å, which is averaged out in the structure that is given."]}, "run_times": {"this_property": ["Our DFT code, r²SCAN single point with Bader charges (20 atoms, 288 k-points, spin-polarised): 58 s on 16 vCPUs (Intel Xeon)."]}}